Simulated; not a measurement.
{"formula": "CeYbS3", "space_group": "Cmcm", "property": "surface energy and work function", "of": {"face": "(0 1 1)", "termination": "S, with S at 0.41 Å, S at 1.00 Å and Ce2Yb2 at 1.58 Å beneath it as cut"}, "method": {"name": "r²SCAN on a slab", "program": "dft", "known_error": "In our r²SCAN tests on four faces of Fe and Ni, work functions were 0.25 to 1.0 eV too low, and Fe's mean surface energy matched measurement; other magnets' are untested."}, "notes": ["The slab was started in the crystal's magnetic order, and no other was tried at the face.", "Its f electrons can settle in other orbitals than the crystal's, which isn't checked directly. In our tests that moved a metal's surface energy by about 0.1 J/m², and made an oxide's far too high.", "The surface stress is rough: in our test on one face of a metal, it went from 0.8 to 1.9 N/m with the mesh and the thickness.", "The moments are sizes, for each element's outermost atoms, however deep those lie. Each is within a sphere whose radius is about 0.4 of its atom's shortest bond, so a change in that bond at the face changes the value by that alone.", "The cut breaks 9.7 Ce–S (2.94 to 3.25 Å) and 3.2 Yb–S (2.64 Å) bonds per nm², for the two new faces together.", "The slab is bare and stoichiometric. A learned potential (PET-OMat) chose its cut and starting positions, from which r²SCAN relaxed it, with its middle held. A reconstruction may have been missed, and no other thickness was tried.", "The values leave out spin–orbit coupling.", "The remaining notes are on the crystal's structure and ground state.", "r²SCAN leaves the 4f electron of trivalent Ce at the Fermi level, which can make an insulator a metal. A partly filled 4f shell has several states in r²SCAN, and a calculation can end in one that is up to 0.1 eV per atom above the lowest. r²SCAN binds trivalent Yb too weakly, by about 0.6 eV for each Yb atom beyond its usual error, and divalent YbCl₂ by 0.4, in our tests against measurement. It also puts Yb's filled 4f levels too high, which narrows the gap of a compound of divalent Yb or closes it.", "r²SCAN can give a metal moments that are too large, or that the real one lacks, and can choose the wrong order."], "caution": "The crystal's structure or ground state is in some doubt; see the notes after the results.", "values": {"surface_energy_J_per_m2": 0.57, "work_function_eV": 5.61, "tensile_surface_stress_averaged_over_directions_N_per_m": 1.2, "outer_atoms_move_out_from_slab_middle_A": {"S": -0.22}, "moment_within_spheres_of_topmost_atoms_μB": {"Ce": 0.59, "Yb": 0.57}, "their_moment_within_spheres_in_the_crystal_μB": {"Ce": 0.7, "Yb": 0.6}}, "structure": {"cell": {"a": 3.898, "b": 12.758, "c": 9.374}, "sites": [["Ce", "4c", 0, 0.2516, 0.25], ["Yb", "4a", 0, 0, 0], ["S", "4c", 0, 0.9049, 0.25], ["S", "8f", 0, 0.3565, 0.566]], "relaxed_in": "r²SCAN", "starting_structure": "a calculated one from the Materials Project", "slab": {"atoms": 60, "thickness_A": 11.3, "surface_cell": {"a": 7.8, "b": 16.3, "gamma": 103.8}}}, "ground_state": {"method": "r²SCAN", "program": "dft", "energy_above_hull_meV_per_atom": 0, "magnetic_order": "antiferromagnetic"}, "notes_on_the_results": {"notes": ["The remaining notes are on the crystal's structure and ground state.", "With an open 4f shell on Yb, the crystal may really have a gap: in our tests r²SCAN left none in NaYbS₂, to which HSE06 gave 2.2 eV."]}, "run_times": {"this_property": ["The learned potential PET-OMat, first guess at the structure, which DFT may not use (20 atoms): 6 s on 4 vCPUs (AMD EPYC).", "The learned potential PET-OMat, screening and relaxations of candidate slabs, 4 runs: from 5 s (at most 96 atoms) to 4.2 min (at most 96 atoms, 12 faces) on 16 vCPUs, summing to 6.0 min.", "r²SCAN relaxation in a fixed cell, 2 runs (spin-polarised, cell with vacuum, 6 steps): 7.8 min (40 atoms, 30 k-points) and 8.0 min (60 atoms, 15 k-points) on 16 vCPUs (Intel Xeon).", "r²SCAN relaxation in a fixed cell (120 atoms, 8 k-points, spin-polarised, cell with vacuum, 8 steps): 11 min on 32 vCPUs (Intel Xeon).", "r²SCAN single point, 6 runs (spin-polarised): from 2.2 min (20 atoms, 441 k-points) to 19 min (20 atoms, 612 k-points) on 16 vCPUs (Intel Xeon), summing to 52 min.", "r²SCAN relaxation in a fixed cell, with its SCF unconverged, 2 runs (120 atoms, 8 k-points, spin-polarised, cell with vacuum): 4.5 to 5.6 h each on 32 vCPUs (Intel Xeon).", "r²SCAN relaxation in a fixed cell, out of memory (120 atoms, 8 k-points, spin-polarised, cell with vacuum): 6 s on 32 vCPUs (Intel Xeon).", "Together these used 347 vCPU-hours.", "These runs were for 4 cuts of its faces together."]}}